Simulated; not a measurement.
{"material": "amorphous Zr₅₀Bi₂₈Ti₂₂ oxide", "nominal_atomic_percent": {"Bi": 9.79, "O": 65.03, "Ti": 7.69, "Zr": 17.48}, "how_its_cells_were_made": "The learned potential PET-MAD-S 1.6 cooled 6 melts of about 102 atoms (starting temperature 3700 to 4300 K) at 82 to 95 K/ps, with its pressure corrected to DFT's, to 45% of their starting temperature, and then to 300 K in a few ps. VASP, in r²SCAN+rVV10 without spin, then relaxed each glass's atoms and volume at 0 K. Springs kept the hot anions from pairing. So fast a quench leaves more disorder than a real glass has, and the composition may really crystallise or unmix.", "cell": "Number 5 of 6. One cell's values scatter about the glass's.", "atoms_in_the_cell": {"Bi": 10, "O": 63, "Ti": 7, "Zr": 17}, "structure": {"method": "A learned potential's quench, last relaxed in r²SCAN+rVV10 by our DFT code.", "cubic_cell_side_angstrom": 11.102, "positions_angstrom": {"Bi": [[5.99, 4.51, 0.13], [6.55, 2.2, 3.48], [5.64, 8.17, 9.5], [0.11, 6.01, 1.4], [4.25, 0.0, 7.25], [1.61, 10.51, 4.24], [2.2, 6.03, 9.84], [8.17, 2.95, 7.38], [2.62, 3.92, 5.65], [8.14, 8.61, 7.08]], "O": [[3.99, 8.31, 10.96], [10.18, 1.2, 8.13], [4.74, 2.51, 2.55], [1.16, 8.29, 9.18], [2.34, 10.14, 7.8], [5.53, 6.84, 4.68], [1.89, 4.1, 8.9], [10.61, 6.78, 4.3], [7.74, 10.69, 8.15], [6.7, 4.19, 6.29], [1.96, 7.03, 2.79], [3.26, 4.7, 3.74], [4.84, 9.22, 6.25], [9.57, 4.6, 7.3], [7.49, 1.86, 1.54], [7.51, 9.18, 4.82], [8.09, 6.88, 3.17], [3.57, 10.86, 0.38], [4.76, 2.79, 8.05], [6.9, 4.31, 3.38], [0.05, 7.04, 7.19], [1.14, 10.48, 10.73], [5.98, 6.51, 7.49], [1.94, 5.12, 0.69], [5.33, 0.47, 5.08], [3.9, 5.13, 6.86], [7.05, 4.5, 9.03], [2.25, 1.6, 9.3], [0.76, 2.71, 6.9], [8.26, 4.42, 0.45], [1.77, 2.56, 1.97], [0.34, 8.09, 0.76], [0.49, 10.94, 6.1], [8.36, 1.01, 10.47], [1.5, 8.63, 5.4], [8.62, 6.63, 5.79], [6.22, 10.7, 2.47], [0.18, 1.97, 10.96], [6.62, 6.49, 10.89], [3.12, 6.83, 5.04], [3.64, 2.75, 0.02], [9.8, 0.68, 1.77], [3.69, 7.76, 8.42], [4.69, 10.23, 9.1], [10.25, 3.31, 2.11], [1.24, 0.21, 2.04], [9.46, 9.87, 10.83], [4.43, 4.86, 9.55], [8.8, 7.22, 8.86], [9.72, 3.5, 9.67], [9.86, 9.04, 5.93], [3.93, 9.21, 3.23], [11.05, 9.49, 3.36], [5.63, 7.79, 2.15], [4.51, 5.48, 1.58], [8.75, 9.26, 2.13], [6.66, 9.38, 0.29], [9.14, 2.12, 5.66], [1.0, 5.23, 5.42], [10.99, 5.96, 10.16], [9.12, 6.95, 0.29], [0.42, 1.63, 4.3], [10.09, 9.5, 8.42]], "Ti": [[10.8, 1.52, 6.09], [9.14, 11.03, 9.12], [10.35, 5.86, 6.19], [5.56, 4.7, 7.82], [0.13, 1.87, 2.54], [1.36, 7.0, 4.49], [3.49, 3.09, 9.3]], "Zr": [[0.37, 2.63, 8.99], [8.82, 5.42, 9.83], [9.22, 2.62, 0.47], [2.12, 1.19, 0.32], [10.95, 9.99, 1.29], [10.34, 8.08, 9.97], [2.73, 9.56, 9.76], [5.66, 9.83, 4.38], [7.89, 10.95, 1.11], [7.13, 5.69, 4.7], [3.38, 3.79, 1.95], [4.78, 9.6, 1.37], [4.08, 6.77, 3.12], [0.59, 9.12, 7.19], [9.29, 8.41, 4.06], [7.53, 7.63, 1.37], [4.31, 7.23, 6.59]]}}, "density": {"method": "The volume that VASP's r²SCAN+rVV10 gave after the learned potential's quench.", "known_error": "It was 4% from the measured density (root mean square) in 45 oxide glasses and dense films.", "g_per_cm3": 6.05}, "thermal_conductivity": {"method": "Calculated by the harmonic theory of Allen and Feldman, in r²SCAN+rVV10 without spin, by our plane-wave PAW DFT code. That relaxed the cell's atoms again at its volume, to 0.003 eV/Å, and found its force constants by perturbation theory, at 500 eV and Γ. They were interpolated to 4×4×4 wavevectors, with the long-ranged forces of the Born charges. A mode's diffusivity sums its couplings to the others by the heat flux, and we gave that sum's delta function a Gaussian's standard deviation of 1.1 meV, which is four spacings of the lower half of the modes. The modes have Bose–Einstein statistics, and the structure is frozen at every temperature. Anharmonicity, the long free paths of sound waves, any electrons' heat and a film's interfaces are left out.", "known_error": "It usually reads low, and it failed its check on films. For about 55 bulk oxide glasses at room temperature, it gave a median 0.8 of the measured value, and 0.65 to 1.1 for eight in ten. About a quarter of those were measured as diffusivities, which we multiplied by our own heat capacities. For 19 oxide and nitride films the median was 0.8 too, but that range was 0.5 to 1.6, and it predicted the changes between one laboratory's films no better than assuming none. In–Zn and In–Ga–Zn oxides read 0.45 to 0.75, and no oxide of Hf or Zr could be checked. Other temperatures are nearly unchecked, and the cold values can be much lower still, as Si₃N₄'s was at 100 K.", "at_300_k_w_per_m_k": 0.769, "along_x_y_and_z_at_300_k_w_per_m_k": [0.789, 0.726, 0.792], "by_temperature_w_per_m_k": {"100 K": 0.359, "150 K": 0.515, "200 K": 0.63, "250 K": 0.711, "300 K": 0.769, "400 K": 0.84, "500 K": 0.88, "600 K": 0.903}}, "dielectric_response": {"method": "Perturbation theory in r²SCAN+rVV10 by our DFT code, on a shifted 2×2×2 mesh, with the ions' part from the harmonic modes at Γ. One soft mode can dominate that part in a cell.", "known_error": "These weren't themselves checked against measurements. In 356 oxide cells both constants were a median 2% above those of a method in VASP, whose static constant erred by about 25% against measured oxides. That one was 1.6 to 1.8 times too high for five of nine films with much La or Zr, and only 0.4 to 0.6 of the four highest measured constants, those of Nb₂O₅, SrTa₂O₆, LaLuO₃ and a bismuth borate.", "electronic_dielectric_constant": 4.81, "static_dielectric_constant": 25.0, "mean_born_charges_e": {"Bi": 4.22, "O": -2.59, "Ti": 4.69, "Zr": 5.17}}, "run_times": ["r²SCAN+rVV10 relaxation, perturbation theory with a field and Allen–Feldman sums in our DFT code (97 atoms): 585 s on 16 vCPUs (AMD EPYC)."]}